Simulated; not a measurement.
{"formula": "WFeCo2", "space_group": "P4/mmm", "property": "optical response and colour of a metal", "method": {"name": "r²SCAN", "program": "dft", "known_error": "In our tests on 21 metals, its reflectance near 633 nm missed the measured one by 4 percentage points in the median, but by 19 to 28 in copper, TiN and AuAl₂, and in an earlier test by 38 in VN."}, "notes": ["The spectrum is that of independent particles, without local fields or spin–orbit coupling. The free electrons' damping isn't calculated, but taken as 0.1 eV. The transitions between bands are smeared by 0.1 eV, and their lifetimes, which would smooth peaks and dips, are left out.", "A reflectance is a flat surface's at normal incidence, and the colour is that of its mirror reflection in daylight. They and ε are means over polarisations. The film is free-standing and has that mean ε, and the sunlight is AM1.5G. The sphere is far smaller than the wavelength, and a value for a range is a mean over photon energy. The dip is the lowest clear local minimum from 390 to 750 nm, and its place is only rough.", "These are the figures of the magnetic order that is given, and can change much with that order. The plasma energy and colour can be far off if the moments are false.", "The lowest plasmon is taken as the first energy at which ε₁ rises through zero with an ε₂ under 2, or under 5 if that zero is sharp. The strongest peak of energy loss can lie far higher. Over 8 eV ε₁ often grazes zero, so the plasmon can be many eV wide, and another zero could have counted. Its energy hasn't been tested against measurement.", "The remaining notes are on the crystal's structure and ground state.", "r²SCAN puts the magnetic metals Cr, Fe and Co too low in energy beside many of their compounds, so one that has been made can seem unstable, most of all where that element is among its competing phases.", "r²SCAN can give a metal moments that are too large, or that the real one lacks, and can choose the wrong order."], "values": {"unscreened_plasma_energy_of_free_electrons_eV": 4.37, "least_unscreened_plasma_energy_over_polarisations_eV": 4.05, "polarisation_of_plasmon_and_onset": "across c", "lowest_plasmon_eV": 16.88, "interband_onset_eV": null, "reflectance_percent": {"450 nm": 61, "550 nm": 66, "633 nm": 66, "650 nm": 66}, "permittivity_at_633_nm": {"ε1": 3.1, "ε2": 50}, "dip_in_reflectance": {"wavelength_nm": 440, "reflectance_percent": 61}, "interband_ε2": {"0.5 eV": 22, "0.75 eV": 28, "1 eV": 37, "1.25 eV": 43, "1.5 eV": 55, "2 eV": 48, "3 eV": 30, "5 eV": 8.7}, "colour_CIELAB": {"L*": 85, "a*": -1, "b*": 3, "C*": 3}, "sunlight_absorbed_by_an_opaque_piece_percent": 36, "daylight_through_a_10_nm_film_percent": 9, "width_of_hyperbolic_range_eV": 0.0, "absorption_of_a_small_sphere_in_water_um2_per_um3": {"400 to 700 nm": 7.4, "700 to 1350 nm": 2.0}, "mean_interband_ε2_from_800_to_2500_nm": 38}, "structure": {"cell": {"a": 3.624, "c": 3.535}, "sites": [["W", "1a", 0, 0, 0], ["Fe", "1c", 0.5, 0.5, 0], ["Co", "2e", 0, 0.5, 0.5]], "relaxed_in": "r²SCAN", "starting_structure": "a calculated one from the Alexandria database"}, "ground_state": {"method": "r²SCAN", "program": "dft", "energy_above_hull_meV_per_atom": 296, "magnetic_order": "ferromagnetic"}, "notes_on_the_results": {"notes": ["The free electrons' plasma energy is 4.37 eV (4.5 across c and 4.1 along c). The plasmon is given for light polarised across c, where the crystal conducts best. That polarisation's ε₁ first rises through zero at 0.58 eV, but with an ε₂ of 40 that is too damped to count as a plasmon. The lowest zero that is sharp, or has little loss, is the plasmon at 16.88 eV.", "Up to 8 eV, the mean ε₂ of the transitions between bands has a local peak of 57 at 1.6 eV. For light polarised across c, the ε₂ of the transitions between bands is already over 1 at 0.3 eV, the lowest energy that is looked at, so no onset is given. A clear window, in which it stays under 1 just above the plasmon, is looked for only where the plasmon lies under 5 eV.", "At 633 nm, by axis, ε is 4.8 + 48i across c and −0.38 + 54i along c. Depending on the polarisation, it reflects 65% across c and 68% along c, a contrast of 3 points.", "The absorption of a small sphere of it in water has no strong, clear peak between 0.5 and 5 eV, but rises to 48 μm² per μm³ by 5 eV. The sphere's plasmon needs ε₁ near −3.5 and a small ε₂.", "From 1.96 eV to 2.13 eV, ε₁ is negative for one polarisation and positive for another, and that is the widest of several such stretches. But to count as hyperbolic it has to be larger in size than ε₂ in both, and no such range is 0.05 eV wide. Within that stretch it comes nearest at 2.04 eV, where ε is 2.9 + 47i across c and −2.9 + 49i along c."]}, "run_times": {"this_property": ["r²SCAN single point with independent-particle optics (4 atoms, 4,212 k-points, 1,053-point k-mesh for the optics, 71 bands, k·p interpolation between the k-points, spin-polarised): 2.6 min on 4 vCPUs (Intel Xeon)."]}}